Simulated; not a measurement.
{"property": "binding energies and charge levels of a defect pair", "host": "bulk hexagonal BN", "formula": "BN", "space_group": "P6_3/mmc", "defect": "C on a site of B next to C on a site of B", "symbol": "C_B–C_B", "method": "The defects' values and the gaps are calculated by DFT, and not measured. The main ones are the hybrid HSE06's, with PBE0's and r²SCAN's beside them where those were obtained. The program is the DFT code, a plane-wave PAW code, at 420 eV, with one mean-value k-point in each supercell. In every functional the cell is held at the measured lattice, and the host's sites and the distances between them are r²SCAN's. At each charge r²SCAN relaxed many starts in the small cell (sites, bonds made or broken, spins and random moves), and the best of those in the main cell. HSE06 then relaxed the best few at the charges that might be stable, with further starts where a carrier might settle on one atom. PBE0, whose gap is wider, relaxed HSE06's lowest states again. Charged cells have Kumagai and Oba's correction (Phys. Rev. B 89, 195205), by our own code, with the static permittivity. Band edges are the perfect crystal's in the same functional, a hybrid's from a coarse mesh plus r²SCAN's change to a fine one, and they aren't shifted to the measured gap. As a check of the size, r²SCAN's lowest structures were relaxed again in the large cell. There is no spin–orbit coupling, dispersion term or vibrational energy. Each run's spin is collinear and fixed. Open shells with no net spin were tried only on dangling bonds in a covalent crystal, or where some moments had turned over by themselves. Holes on separate anions were mostly tried only with parallel spins, so their net spin is undecided.", "known_error": "Against 60 measured levels of pairs, most of them in Si and none a deep one in an oxide, this method's HSE06 missed by 0.09 eV on average and by at most 0.42, so close levels or spins may be in the wrong order, and 14 of the 60 came out metastable or at or beyond a band's edge. Against 18 measured binding energies HSE06 missed by 0.21 eV on average and by at most 0.74, nearly always binding too strongly. Other functionals' values weren't checked against measurements. Levels in wide-gap oxides and nitrides are probably less sure, since they move with the share of exact exchange. The large cell moved about 95% of r²SCAN's levels and bindings by 0.09 eV or less, though it tends to move a layered host's further. Searching 61 defects again, with three times the random moves, found a lower state in HSE06 for 5 of them, by 0.2 to 0.5 eV, and at 7 of 183 stable charges.", "definitions": "The two parts are nearest neighbours of their kinds of site, and an interstitial lies beside its partner or on an atom beside it. A binding energy is the separate parts' energy less the pair's, so it's positive where they attract. At a fixed charge the parts share it in the cheapest way that their counted states allow, which may leave a hole (h⁺) or an electron (e⁻) to the crystal. At a given Fermi level each has its own stable charge, and electrons come and go at that level. A neutral defect is the lowest of its neutral state and its charged ones with their carriers given to the crystal, at the band's edge or self-trapped. Each charge has the lowest sites, shape and spin that were found for it, so a level may join states on unlike sites. Levels are thermodynamic. Stable charges, structures and unlabelled values are HSE06's. A level at or just beyond an edge is of a localised state, and may lie inside the real gap, above all where HSE06's is too narrow. Another functional's values are for the same charges, from its own valence band, and may lie outside its own gap. They're left out where no such state was obtained in it, or its lowest isn't counted. A state isn't counted if a carrier has over 30% of its weight spread on the far half of the atoms, so shallow, hydrogen-like levels are missing, and such a donor or acceptor shows as charged across the gap. Nor is one in which the host breaks down at an extreme charge, by joining its anions with more holes than the parts bring or by further atoms leaving their sites, though most that have a milder charge's shape do count, as do most pairs with v_O at +2. Such states weren't searched in full. A state's energy is its cell's less the perfect cell's, with its electrons exchanged at the valence band's top and no reservoir for its atoms. Its nearest atoms are in Å from its middle. An atom's moment is the spin in its share of the cell, which can be a neighbour's dangling bond's. A small v is a vacancy.", "notes_with_values_in_HSE06_unless_they_name_another_method": ["Some of these results are doubtful; see the notes after them."], "band_gap_eV": {"HSE06": 5.55, "PBE0": 6.3, "r2SCAN": 4.79}, "binding_energies": {"at_fixed_charge": [{"reaction": "C_B(+1) + C_B(+1) → C_B–C_B(+2)", "binding_eV": {"HSE06": -1.48, "PBE0": -1.48, "r2SCAN": -1.44, "r2SCAN_in_the_large_cell": -1.5}}, {"reaction": "C_B(0) + C_B(+1) → C_B–C_B(+1)", "binding_eV": {"HSE06": 0.07, "PBE0": 0.08, "r2SCAN": 0.12, "r2SCAN_in_the_large_cell": 0.12}}, {"reaction": "C_B(0) + C_B(0) → C_B–C_B(0)", "binding_eV": {"HSE06": -0.09, "PBE0": -0.11, "r2SCAN": -0.07, "r2SCAN_in_the_large_cell": -0.1}}, {"reaction": "C_B(-1) + C_B(0) → C_B–C_B(-1)", "binding_eV": {"HSE06": 0.05, "PBE0": 0.04, "r2SCAN": 0.05, "r2SCAN_in_the_large_cell": 0.09}}], "by_fermi_level_in_HSE06": [{"fermi_level": "the valence band's top", "reaction": "C_B(+1) + C_B(+1) → C_B–C_B(+2)", "binding_eV": {"HSE06": -1.48}}, {"fermi_level": "mid-gap", "reaction": "C_B(+1) + C_B(+1) + e⁻ → C_B–C_B(+1)", "binding_eV": {"HSE06": -0.78}}, {"fermi_level": "the conduction band's bottom", "reaction": "C_B(-1) + C_B(-1) → C_B–C_B(-1) + e⁻", "binding_eV": {"HSE06": -0.12}}], "between_neutral_defects_in_HSE06": {"binding_eV": {"HSE06": -0.09}, "with_their_carriers_in_the_crystal": []}}, "stable_charges_in_HSE06": [2, 1, 0, -1], "charge_transition_levels": [{"transition": "(+2/+1)", "above_valence_band_eV": {"HSE06": 2.08, "PBE0": 2.45, "r2SCAN": 1.51, "r2SCAN_in_the_large_cell": 1.35}, "below_conduction_band_in_HSE06_eV": 3.48}, {"transition": "(+1/0)", "above_valence_band_eV": {"HSE06": 3.79, "PBE0": 4.19, "r2SCAN": 3.24, "r2SCAN_in_the_large_cell": 3.2}, "below_conduction_band_in_HSE06_eV": 1.76}, {"transition": "(0/-1)", "above_valence_band_eV": {"HSE06": 5.25, "PBE0": 5.61, "r2SCAN": 4.66, "r2SCAN_in_the_large_cell": 4.58}, "below_conduction_band_in_HSE06_eV": 0.3}], "parts_alone": {"C_B": {"stable_charges_in_HSE06": [1, 0, -1], "charge_transition_levels": [{"transition": "(+1/0)", "above_valence_band_eV": {"HSE06": 3.63, "PBE0": 4.0, "r2SCAN": 3.06, "r2SCAN_in_the_large_cell": 2.97}, "below_conduction_band_in_HSE06_eV": 1.92}, {"transition": "(0/-1)", "above_valence_band_eV": {"HSE06": 5.39, "PBE0": 5.77, "r2SCAN": 4.78, "r2SCAN_in_the_large_cell": 4.77}, "below_conduction_band_in_HSE06_eV": 0.16}]}}, "states": [{"method": "HSE06", "charge": 2, "stable_for_fermi_levels_eV": [0.0, 2.08], "net_spin_μB": 0, "structure": "One C lies on a 3-fold site of B, with 3 N at 1.35 to 1.41 Å. One C lies on a 3-fold site of B, with 3 N at 1.35 to 1.41 Å. Those two atoms are 2.47 Å apart.", "energy_eV": {"HSE06": -186.582}, "of_which_Kumagai_Oba_correction_eV": 1.33, "nearest_atoms": ["C 0.62 1.07 0.00", "C -0.62 -1.07 0.00", "N 1.79 0.41 0.00", "N 0.54 -1.76 0.00", "N -1.80 -1.73 0.00", "N 0.59 2.43 0.00", "N -0.59 0.34 0.00"]}, {"method": "HSE06", "charge": 1, "stable_for_fermi_levels_eV": [2.08, 3.79], "net_spin_μB": 1, "structure": "One C lies on a 3-fold site of B, with 3 N at 1.39 Å. One C lies on a 3-fold site of B, with 3 N at 1.39 Å. Those two atoms are 2.44 Å apart. Its largest moments, in μB, are 0.32 on C and 0.32 on C.", "energy_eV": {"HSE06": -184.507}, "of_which_Kumagai_Oba_correction_eV": 0.336, "nearest_atoms": ["C -0.61 1.06 0.00", "C 0.61 -1.06 0.00", "N 0.57 0.33 0.00", "N -1.83 0.39 0.00", "N -0.58 -1.78 0.00", "N 1.82 -1.75 0.00", "N -0.61 2.45 0.01"]}, {"method": "HSE06", "charge": 0, "stable_for_fermi_levels_eV": [3.79, 5.25], "net_spin_μB": 0, "structure": "One C lies on a 3-fold site of B, with 3 N at 1.37 to 1.42 Å. One C lies on a 3-fold site of B, with 3 N at 1.37 to 1.42 Å. Those two atoms are 2.43 Å apart.", "energy_eV": {"HSE06": -180.718}, "of_which_Kumagai_Oba_correction_eV": 0, "nearest_atoms": ["C 1.21 0.00 0.09", "C -1.21 0.00 -0.09", "N 0.00 -0.64 0.00", "N 2.44 -0.69 0.01", "N -2.44 -0.69 -0.01", "N 1.25 1.42 0.01", "N -1.25 1.42 -0.01"], "next_state_found": {"method": "HSE06", "higher_by_eV": {"HSE06": 0.06}, "net_spin_μB": 0, "structure": "One C lies on a 3-fold site of B, with 3 N at 1.37 to 1.42 Å. One C lies on a 3-fold site of B, with 3 N at 1.37 to 1.42 Å. Those two atoms are 2.43 Å apart."}}, {"method": "HSE06", "charge": -1, "stable_for_fermi_levels_eV": [5.25, 5.55], "net_spin_μB": 1, "structure": "One C lies 0.47 Å from a 3-fold site of B, with 3 N at 1.47 to 1.50 Å. One C lies on a 3-fold site of B, with 3 N at 1.40 to 1.43 Å. Those two atoms are 2.51 Å apart. Its largest moments, in μB, are 0.48 on C.", "energy_eV": {"HSE06": -175.464}, "of_which_Kumagai_Oba_correction_eV": 0.327, "nearest_atoms": ["C -1.22 0.01 -0.32", "C 1.22 -0.01 0.32", "N 0.01 -0.69 0.19", "N 1.24 1.40 0.16", "N 2.45 -0.70 0.17", "N -1.25 1.41 0.14", "N -2.45 -0.70 0.11"]}], "search": {"charges_tried": [-2, -1, 0, 1, 2, 3, 4], "r2SCAN_relaxations_in_the_small_cell": 282, "r2SCAN_relaxations_in_the_main_cell": 13, "HSE06_relaxations": 5}, "host_crystal": {"lattice": "measured (Wyckoff, Crystal Structures, volume 1, 1963), with the atoms relaxed in r²SCAN", "primitive_cell_Å": ["2.5040 0.0000 0.0000", "-1.2520 2.1685 0.0000", "0.0000 0.0000 6.6610"], "atoms_Å": ["B 0.0000 1.4457 1.6652", "B 1.2520 0.7228 4.9958", "N 0.0000 1.4457 4.9958", "N 1.2520 0.7228 1.6652"], "static_permittivity_in_r2SCAN_xx_yy_zz": [6.2, 6.2, 3.1], "supercells": {"small": {"atoms": 96, "nearest_image_Å": 10}, "main": {"atoms": 168, "nearest_image_Å": 12.8, "matrix": [[-2, 3, -1], [-2, 3, 1], [5, 3, -1]], "k_point": [0.23, 0.27, 0.25]}, "large": {"atoms": 344, "nearest_image_Å": 15.9}}}, "notes_on_the_results": {"notes_with_values_in_HSE06_unless_they_name_another_method": ["C_B–C_B(-1) was, in r²SCAN, 1.29 eV lower in a cell that had distorted as a whole, which isn't counted.", "No state of C_B(-2) was found, as each relaxation that ended had changed it into other defects or distorted the whole cell."]}, "run_times": ["search of many r²SCAN relaxations, four at a time, in the small cell, 10 runs (96 atoms): 58 to 1,943 s each on 16 vCPUs (AMD EPYC).", "r²SCAN relaxation, in the main cell, 14 runs: 30 to 351 s each on 8 vCPUs (AMD EPYC).", "HSE06 band edges, in the primitive cell (4 atoms): 6 s on 32 vCPUs (AMD EPYC).", "r²SCAN band edges, in the primitive cell, 2 runs (4 atoms): 7 s each on 32 vCPUs (AMD EPYC).", "HSE06 relaxation, in the main cell, 6 runs: 6 to 9 s each on one H100.", "r²SCAN relaxation, in the large cell, 5 runs: 4 to 8 s each on one H100.", "PBE0 relaxation, in the main cell, 5 runs: 5 to 8 s each on one H100.", "PBE0 band edges, in the primitive cell (4 atoms): 7 s on 32 vCPUs (AMD EPYC)."]}